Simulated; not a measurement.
{"formula": "MgZr2Rh3", "space_group": "P4/mmm", "property": "Bader charges", "method": {"name": "r²SCAN, with Bader's analysis of the density", "program": "our DFT code", "known_error": "In our tests on over 100 crystals, our DFT code's and VASP's mean charges of an element differed by 0.01 e in the median, and by about 0.3 e at most, in perchlorates, where our DFT code's match a calculation with all the electrons."}, "notes": ["Sites are numbered by element in the order of the structure's list, and are given only where an element's atoms differ by 0.05 e or more.", "A Bader charge is not an oxidation state: in a salt it's usually smaller, and in an alloy it also counts how the atoms share the space.", "Our own script averages the atoms' charges, and gives any maximum of the density on a bond between two like atoms of a non-metal or metalloid to those atoms.", "Electrons between the atoms, as in an electride, count as an atom's unless the density has a maximum there."], "structure": {"cell": {"a": 3.29, "c": 9.379}, "sites": [["Mg", "1a", 0, 0, 0], ["Zr", "2g", 0, 0, 0.324], ["Rh", "1d", 0.5, 0.5, 0.5], ["Rh", "2h", 0.5, 0.5, 0.17]], "relaxed_in": "r²SCAN", "starting_structure": "a calculated one from the Alexandria database"}, "values": {"mean_charges_e": {"Mg": 1.57, "Zr": 1.64, "Rh": -1.61}, "charges_of_unlike_sites_e": {"Rh1": -1.48, "Rh2": -1.68}, "mean_basin_volumes_Å3": {"Mg": 5.7, "Zr": 13.0, "Rh": 23.3}}, "ground_state": {"method": "r²SCAN", "program": "our DFT code", "energy_above_hull_meV_per_atom": 44, "magnetic_order": "none"}, "run_times": {"this_property": ["Our DFT code, r²SCAN single point with Bader charges (6 atoms, 864 k-points): 18 s on 4 vCPUs (Intel Xeon)."]}}